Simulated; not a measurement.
{"formula": "Mg2CrRh5B2", "space_group": "P4/mbm", "property": "Bader charges", "method": {"name": "r²SCAN, with Bader's analysis of the density", "program": "our DFT code", "known_error": "In our tests on over 100 crystals, our DFT code's and VASP's mean charges of an element differed by 0.01 e in the median, and by about 0.3 e at most, in perchlorates, where our DFT code's match a calculation with all the electrons."}, "notes": ["Sites are numbered by element in the order of the structure's list, and are given only where an element's atoms differ by 0.05 e or more.", "A Bader charge is not an oxidation state: in a salt it's usually smaller, and in an alloy it also counts how the atoms share the space.", "Our own script averages the atoms' charges, and gives any maximum of the density on a bond between two like atoms of a non-metal or metalloid to those atoms.", "Electrons between the atoms, as in an electride, count as an atom's unless the density has a maximum there.", "The remaining notes are on the crystal's structure and ground state.", "r²SCAN can give a metal moments that are too large, or that the real one lacks, and can choose the wrong order."], "structure": {"cell": {"a": 9.399, "c": 2.897}, "sites": [["Mg", "4g", 0.1769, 0.6769, 0], ["Cr", "2a", 0, 0, 0], ["Rh", "2c", 0, 0.5, 0.5], ["Rh", "8j", 0.0711, 0.2176, 0.5], ["B", "4g", 0.3756, 0.8756, 0]], "relaxed_in": "r²SCAN", "starting_structure": "a calculated one from the Materials Cloud three-dimensional crystals database, as copied in the data set Massive Atomic Diversity"}, "values": {"mean_charges_e": {"Mg": 1.63, "Cr": 0.85, "Rh": -0.82, "B": -0.01}, "charges_of_unlike_sites_e": {"Rh1": -0.67, "Rh2": -0.85}, "mean_basin_volumes_Å3": {"Mg": 5.3, "Cr": 10.5, "Rh": 18.5, "B": 7.2}}, "ground_state": {"method": "r²SCAN", "program": "our DFT code", "energy_above_hull_meV_per_atom": 0, "magnetic_order": "antiferromagnetic"}, "run_times": {"this_property": ["Our DFT code, r²SCAN single point with Bader charges (40 atoms, 180 k-points, spin-polarised): 1.9 min on 16 vCPUs (AMD EPYC)."]}}